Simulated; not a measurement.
{"formula": "BaLaPd4Sn2", "space_group": "P-6m2", "property": "orbital make-up of the electronic states", "method": {"name": "r²SCAN, with Löwdin's projections of the states", "program": "our DFT code", "known_error": "In our tests on 61 crystals, our DFT code and VASP agreed within 0.05 eV on a centre and 1 point on a share nine times in ten, but another choice of orbitals often changes a share by 10 to 60% of itself, and typically moves a centre by 0.1 eV, or by 0.3 for an early metal's d and 0.7 for a metal's p."}, "notes": ["Our DFT code projects the states on free atoms' orbitals, made orthogonal by Löwdin's method, and our own script averages over energy, so counts and shares are approximate.", "A shell's centre is the mean energy of the middle 80% of its filled states, over all its element's atoms, and its marks are the means around their 10% and 90% points. Its count includes its share of the bonds, so a formally empty shell has one too.", "Energies are from the Fermi level, and states are counted down to −12 eV, or −17 for Ba 5p, La 5d, Sn 5s and Sn 5p. A shell may have gaps between its marks, so its centre is a mean and needn't be a level. Weight in a distant band can pull a mark far out, and the centre too.", "Densities of states are of both spins, and are converged to about 5%, except beside narrow peaks and in dips. Those at the Fermi level are averaged over about 0.1 eV, so beside a steep edge they take in its tail.", "The rest of the states lies in shells that aren't named, such as most elements' outer s, or in no orbital, as between the atoms. Most metals' empty p shells aren't projected on, so their neighbours' counts and shares take in part of that weight.", "The empty d shell of Ba is projected on for the shares, and not for the counts.", "The d shells of Ba and La are wide enough to take in part of the neighbours' states, so their weight in the filled states and at the Fermi level can be too high.", "The f shell of La is empty in the free atom, so its count is mixed in from other states, and its weight in the filled states and at the Fermi level depends much on the projection.", "These states are calculated without spin–orbit coupling, which would split Ba 5p and Sn 5p."], "values": {"filled_shells": {"Ba 5p": {"electrons_per_atom": 6.0, "centre_eV": -13.82, "lower_mark_eV": -14.0, "upper_mark_eV": -13.6}, "La 5d": {"electrons_per_atom": 1.9, "centre_eV": -2.63, "lower_mark_eV": -6.1, "upper_mark_eV": -0.4}, "La 4f": {"electrons_per_atom": 0.2, "centre_eV": -2.19, "lower_mark_eV": -4.1, "upper_mark_eV": -0.2}, "Pd 4d": {"electrons_per_atom": 9.4, "centre_eV": -3.09, "lower_mark_eV": -4.4, "upper_mark_eV": -2.0}, "Sn 5s": {"electrons_per_atom": 1.4, "centre_eV": -7.82, "lower_mark_eV": -8.7, "upper_mark_eV": -2.8}, "Sn 5p": {"electrons_per_atom": 3.0, "centre_eV": -2.71, "lower_mark_eV": -5.0, "upper_mark_eV": -0.3}}, "states_at_the_fermi_level_per_eV_per_atom": 0.62, "mean_states_per_eV_per_atom_in_ranges_from_the_fermi_level": {"−1.5 to 0 eV": 0.47, "−0.3 to 0 eV": 0.59, "0 to 0.3 eV": 0.59, "0 to 1.5 eV": 0.54}, "shares_at_the_fermi_level_percent": {"Sn 5p": 38, "Pd 4d": 25, "La 5d": 13, "Ba 5d": 10, "La 4f": 2, "Sn 5s": 1, "the rest": 11}, "states_at_the_fermi_level_per_eV_per_atom_of_its_element": {"Ba 5d": 0.5, "La 5d": 0.63, "La 4f": 0.081, "Pd 4d": 0.31, "Sn 5s": 0.034, "Sn 5p": 0.94}}, "structure": {"cell": {"a": 4.636, "c": 10.417}, "sites": [["Ba", "1a", 0, 0, 0], ["La", "1d", "1/3", "2/3", 0.5], ["Pd", "2g", 0, 0, 0.3218], ["Pd", "2h", "1/3", "2/3", 0.216], ["Sn", "2i", "2/3", "1/3", 0.2648]], "relaxed_in": "r²SCAN", "starting_structure": "a calculated one from the Open Quantum Materials Database"}, "ground_state": {"method": "r²SCAN", "program": "our DFT code", "energy_above_hull_meV_per_atom": 38, "magnetic_order": "none"}, "notes_on_the_results": {"notes": ["Within 1.5 eV of the Fermi level the density of states, per eV and atom and averaged over about 0.1 eV, is highest (0.76) at +0.95 eV. It stays above half of that from −1.08 to +1.33 eV. Within 1.5 eV of the Fermi level it is lowest (0.26) at the upper end of that range."]}, "run_times": {"this_property": ["Our DFT code, r²SCAN single point with density of states, 2 runs (8 atoms, 324 k-points, 1,792-point k-mesh for the density of states): 76 to 80 s each on 4 vCPUs (AMD EPYC).", "Of these, the runs added for the analysis of the shells (methods run: r²SCAN) used 5.3 vCPU-minutes.", "Of these, the runs added for the analysis of the Fermi level (methods run: r²SCAN) used 5.1 vCPU-minutes.", "A calculation may also rest on runs that weren't added for it."]}}